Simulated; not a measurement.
{"formula": "C13H16O2", "space_group": "P2_1", "property": "relaxed structure and formation energy", "method": {"name": "r²SCAN+rVV10", "program": "dft", "known_error": "On molecular and organic crystals with hydrogen in our tests, none with a Hubbard U, it put 14 formation energies 0.1 eV per atom below their measured enthalpies, and made volumes 5% too small, on average. Its competing phases and elements may have used any of our builds. Put on one zero, their energies agreed within 0.13 meV per atom in nine of ten, but about one magnetic run in fifty ended in another state."}, "notes": ["The hull is built from a list of measured and predicted phases of these elements, in the same method. Most of those were relaxed by a learned potential and then loosely by DFT, which in a few left the potential's cell as it was.", "The formation energy leaves out zero-point energy, which matters with so much hydrogen.", "The cohesive energy is relative to free atoms, and not to free molecules.", "An organic compound can lie far above the hull and still keep, since its bonds change only over high barriers.", "The groups are judged by their atoms' distances, and leave out bonds to metals.", "A label such as C1 counts that element's sites, in the structure's order.", "The formation energy is relative to graphite, H₂ molecules and O₂ molecules.", "Our list of phases has no other structure of this formula, so none was compared.", "In a crystal of molecules, the gap in r²SCAN+rVV10 was typically 35 to 45% narrower than by G₀W₀ in our tests."], "structure": {"cell": {"a": 6.62, "b": 11.864, "c": 6.825, "beta": 109.35}, "sites": [["C", "2a", 0.0098, 0, 0.2537], ["C", "2a", 0.0217, 0.9708, 0.0499], ["C", "2a", 0.1171, 0.5132, 0.126], ["C", "2a", 0.1594, 0.584, 0.7385], ["C", "2a", 0.2261, 0.6632, 0.9244], ["C", "2a", 0.2869, 0.5957, 0.13], ["C", "2a", 0.3199, 0.3028, 0.5355], ["C", "2a", 0.3473, 0.6793, 0.3117], ["C", "2a", 0.3479, 0.1428, 0.8093], ["C", "2a", 0.3779, 0.1852, 0.0293], ["C", "2a", 0.4079, 0.7448, 0.9269], ["C", "2a", 0.4593, 0.2377, 0.7199], ["C", "2a", 0.4914, 0.0392, 0.8279], ["H", "2a", 0.0871, 0.7155, 0.9181], ["H", "2a", 0.1461, 0.9113, 0.0494], ["H", "2a", 0.0998, 0.63, 0.5918], ["H", "2a", 0.1088, 0.4852, 0.2751], ["H", "2a", 0.1819, 0.1279, 0.7145], ["H", "2a", 0.1819, 0.3394, 0.5659], ["H", "2a", 0.2235, 0.7407, 0.3101], ["H", "2a", 0.2574, 0.2476, 0.0322], ["H", "2a", 0.296, 0.5334, 0.7319], ["H", "2a", 0.2616, 0.2473, 0.4007], ["H", "2a", 0.3609, 0.7995, 0.7902], ["H", "2a", 0.3946, 0.633, 0.4587], ["H", "2a", 0.3762, 0.1167, 0.1356], ["H", "2a", 0.4133, 0.3702, 0.4974], ["H", "2a", 0.4479, 0.9924, 0.6822], ["H", "2a", 0.4866, 0.9814, 0.9504], ["O", "2a", 0.1261, 0.9547, 0.413], ["O", "2a", 0.4538, 0.8151, 0.1078]], "relaxed_in": "r²SCAN+rVV10", "before_relaxation": {"source": "a measured one from the Crystallography Open Database", "space_group": "P2_1", "cell": {"a": 6.718, "b": 12.24, "c": 7.12, "beta": 109.84}, "sites": [["C", "2a", 0.0018, 0, 0.2556], ["C", "2a", 0.0092, 0.9674, 0.0614], ["C", "2a", 0.125, 0.5071, 0.1072], ["C", "2a", 0.1655, 0.5818, 0.7409], ["C", "2a", 0.2277, 0.6567, 0.9215], ["C", "2a", 0.2895, 0.5901, 0.1161], ["C", "2a", 0.3421, 0.2962, 0.5531], ["C", "2a", 0.3421, 0.6702, 0.2912], ["C", "2a", 0.3545, 0.1439, 0.8176], ["C", "2a", 0.3834, 0.1868, 0.0254], ["C", "2a", 0.4015, 0.7397, 0.9287], ["C", "2a", 0.4718, 0.2313, 0.7327], ["C", "2a", 0.4875, 0.0406, 0.8401], ["H", "2a", 0.1013, 0.6988, 0.9144], ["H", "2a", 0.111, 0.9173, 0.0555], ["H", "2a", 0.1124, 0.6256, 0.6205], ["H", "2a", 0.1157, 0.4816, 0.227], ["H", "2a", 0.2059, 0.1336, 0.7347], ["H", "2a", 0.2223, 0.3275, 0.5779], ["H", "2a", 0.2245, 0.7188, 0.2796], ["H", "2a", 0.2752, 0.2396, 0.0243], ["H", "2a", 0.2899, 0.543, 0.7369], ["H", "2a", 0.294, 0.249, 0.4389], ["H", "2a", 0.3636, 0.7837, 0.8066], ["H", "2a", 0.3816, 0.6321, 0.4182], ["H", "2a", 0.3858, 0.1283, 0.1181], ["H", "2a", 0.4274, 0.3536, 0.5281], ["H", "2a", 0.4443, 0.9977, 0.7183], ["H", "2a", 0.4806, 0.9957, 0.95], ["O", "2a", 0.1208, 0.9612, 0.4116], ["O", "2a", 0.438, 0.8065, 0.1024]]}}, "values": {"formation_energy_eV_per_atom": -0.177, "energy_above_hull_meV_per_atom": 154, "cohesive_energy_eV_per_atom": 4.8, "band_gap_eV": 3.09, "gap_is_direct": false, "least_direct_gap_eV": 3.17, "density_g_per_cm3": 1.34, "volume_Å3_per_atom": 8.16, "magnetic_order": "none", "covalent_groups_of_non_metals_per_formula_unit": {"C13H16O2": 1}, "dimensions_of_bonding": 0, "is_polar": true, "nearest_neighbours_Å": {"C–H": 1.09, "C–O": 1.23, "C–C": 1.34}, "neighbours": {"C1": "1 O at 1.23 Å and 2 C at 1.46 and 1.51 Å", "C2 and C3": "1 H at 1.09 Å and 2 C at 1.34 to 1.48 Å (C–C–C 122 to 124°)", "C4, C8, C10 and C13": "2 H at 1.09 to 1.10 Å (107 to 109° apart) and 2 C at 1.51 to 1.55 Å (C–C–C 99 to 113°)", "C5 and C9": "1 H at 1.09 to 1.10 Å and 3 C at 1.52 to 1.58 Å", "C6": "4 C (1 at 1.48, 1 at 1.53 and 2 at 1.55 Å)", "C7": "3 H at 1.09 Å and 1 C at 1.50 Å", "C11": "1 H at 1.09 Å, 1 O at 1.44 Å and 2 C at 1.52 and 1.54 Å", "C12": "1 O at 1.45 Å and 3 C (1 at 1.50, 1 at 1.53 and 1 at 1.58 Å)", "H1, H2, H3, H4, H5, H6, H7, H8, H9, H10, H11, H12, H13, H14, H15 and H16": "1 C at 1.09 to 1.10 Å", "O1": "1 C at 1.23 Å", "O2": "2 C at 1.44 and 1.45 Å (104° apart)"}, "lowest_mixture_of_other_formulas": [{"formula": "CH4", "space_group": "I-43m", "share_of_atoms": 0.484, "formation_energy_eV_per_atom": -0.258, "structure_is_from": "the Materials Project"}, {"formula": "C", "share_of_atoms": 0.323}, {"formula": "H2O", "space_group": "R-3", "share_of_atoms": 0.194, "formation_energy_eV_per_atom": -1.067, "structure_is_from": "the Materials Project"}], "energy_above_that_mixture_meV_per_atom": 154}, "measured": ["Measured at an unlisted temperature: a = 6.718 Å, b = 12.240 Å, c = 7.120 Å and β = 109.84° (Journal of the American Chemical Society, 2009; COD 4105367). The relaxed volume is 8.2% smaller. In the measured cell, the relaxed fractional coordinates put every atom but H within 0.17 Å of its measured place, and every H within 0.37 Å. A measured place of H is often rough, above all where it was found with X-rays, which hardly see H and put it too near the atom that it is bonded to."], "notes_on_the_results": {"notes": ["DFT reaches this structure both by itself and after a learned potential has taken the relaxation's first steps. No distortion of lower symmetry was looked for, except any that an order of spins or orbitals brings, so the crystal may be unstable against one.", "Its volume ends 8% smaller than in the measured structure from which it began. The calculation leaves out thermal and zero-point expansion.", "The strongest bonds, judged by their lengths, form separate C₁₃H₁₆O₂ groups, and the shortest contact between those is H–O at 2.25 Å. Between atoms other than H it is C–O at 3.21 Å.", "No moments survive from a start with parallel spins.", "The band gap is indirect, from a point near k = (0.3, 0.01, −0.44) to Γ. The least direct gap lies at Γ. Here k is in the reciprocal axes of the conventional cell."]}, "run_times": {"relaxation_and_ground_state": ["The learned potential PET-MAD, first guess at the structure, which DFT may not use (62 atoms): 45 s on 4 vCPUs (AMD EPYC).", "r²SCAN+rVV10 single point, 2 runs (62 atoms, 18 k-points, spin-polarised): 26 to 36 s each on 16 vCPUs (Intel Xeon).", "r²SCAN+rVV10 relaxation, 3 runs (62 atoms): from 36 s (90 k-points, 2 steps) to 57 s (12 k-points, 13 steps) on 16 vCPUs (Intel Xeon), summing to 2.4 min.", "r²SCAN+rVV10 single point with band energies, 3 runs (62 atoms, 18 k-points): from 14 s (bands at 17 k-points) to 61 s (bands at 81 k-points) on 16 vCPUs, summing to 92 s.", "Together these used 82 vCPU-minutes."]}}